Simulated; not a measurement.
{"reaction": "[Al(SH)3]2 → 2 Al(SH)3", "what": "Splitting the dimer of tris(sulfanyl)aluminium, in the gas", "ligands": {"SH": "sulfanyl"}, "about": "Each species is calculated as one uncharged molecule in vacuum, in its lowest form found, whatever its form in a real solid, liquid or vapour. Molecules are chosen to fill series, and some have never been made.", "series": ["Splitting the dimer of M(SH)3, in the gas", "Splitting the dimer of AlZ3, in the gas"], "method": {"program": "The DFT code, in Gaussian basis sets, with all electrons and scalar relativity (X2C).", "structures": "Shapes, conformers and spins were searched with the learned potential OrbMol-v2. The lowest few of each spin were then relaxed in PBE0-D3(BJ), which also gave the harmonic vibrations. That used x2c-TZVPPall on C and H, and the energies' basis on other atoms.", "energies": "Single points on those structures, each with a search for lower electronic states, in x2c-TZVPPall (quadruple zeta from K on) with added diffuse functions, and with no counterpoise correction. Open shells are unrestricted, and so is a singlet where that lowers it. Each species has the spin that is lowest in ωB97M-V, which is the main method. ωB97M(2) is a double hybrid.", "CCSD(T)": "On restricted Hartree–Fock orbitals, in x2c-TZVPPall, plus MP2's change on going to x2c-QZVPPall with added diffuse functions. Hf to Hg instead have cc-pwCVTZ-PP and cc-pwCVQZ-PP, with core potentials. The valence is correlated, with any shells just under it, and the rest is frozen. It isn't extrapolated to a complete basis.", "thermal_terms": "An ideal gas at 1 bar, of rigid rotors with PBE0-D3(BJ)'s unscaled harmonic vibrations. The entropy of modes under about 100 cm⁻¹ is damped by Grimme's formula. Only one conformer counts, so entropies and free energies of floppy molecules are rough. All the methods share these terms, and the spin–orbit shift.", "charges_and_bond_orders": "Intrinsic charges and spin populations come from the DFT code's own form of intrinsic atomic orbitals, and bond orders are Wiberg–Mayer indices in similar orbitals.", "spin_orbit_coupling": "Only degenerate radicals' first-order lowering is counted, from their PBE0 orbitals, or for a free atom from the DFT code's built-in PBE atom."}, "check_against_measurements": "This reaction counts as unchecked, as the check had too few cases like it. On 20 measured enthalpies of splitting dimers (halides of Li, Na, K, Al, Ga, In, Sn and Fe, and Al2Me6), ωB97M-V is off by a mean of 5 kJ/mol (3.1%), and passes the marks that were set beforehand.", "check_of_the_search": "Of 139 random reactions that were searched again, with 2.5 times the effort and other random starts, 0 of 263 species and 2 of 32 saddles came out over 4 kJ/mol lower. The largest fall in a barrier was 41 kJ/mol (13%). The reaction enthalpies moved by a mean of 0.1 kJ/mol (0.04%). That leaves out 1 whose repeat hadn't ended.", "products_less_reactants": {"enthalpy_at_298_K_kJ_per_mol": {"ωB97M-V": 139.1, "PBE0-D3(BJ)": 154.3, "r²SCAN-D4": 140.6, "ωB97M(2)": 136.9, "CCSD(T)": 134.8}, "agreement": "The 5 values agree on its sign. They span 20 kJ/mol, or 14% of ωB97M-V's.", "its_parts_kJ_per_mol": {"ωB97M-V electronic energy": 145.4, "spin–orbit shift": 0.0, "PBE0-D3(BJ) zero-point energy": -7.1, "heating to 298 K": 0.8}, "PBE0-D3(BJ)_entropy_at_298_K_J_per_mol_K": 182, "ωB97M-V_Gibbs_energy_at_1_bar_kJ_per_mol": {"298 K": 85, "500 K": 46, "700 K": 8}, "D3(BJ)_dispersion's_part_of_PBE0's_value_kJ_per_mol": 29.3}, "ceilings_on_the_rate": {"method": "A rough ceiling, as no path was searched: the equilibrium constant, times the rate at which the two products would rejoin if every collision of hard spheres 5 Å across did so, and at most kT/h. A barrier to rejoining, a change of spin or the need to line up makes the real rate lower, perhaps by powers of ten. It's the forward rate alone, in the high-pressure limit, so a small molecule at a reactor's pressure can be far slower, and a surface far faster. The rates aren't checked against measurements, and an error of 10 kJ/mol changes one 8-fold at 300 °C. The methods share their entropies, whose error can be tenfold too, and isn't in the spread.", "200 °C": {"log10_of_the_rate_per_s": {"ωB97M-V": 3.7, "PBE0-D3(BJ)": 2.0, "r²SCAN-D4": 3.5, "ωB97M(2)": 4.0, "CCSD(T)": 4.2}, "spread_across_methods_in_powers_of_ten": 2.2, "in_ωB97M-V": {"set_by": "the products' parting", "ΔH_kJ_per_mol": 137, "log10_of_the_prefactor_of_exp(−ΔH/RT)_per_s": 18.8}}, "300 °C": {"log10_of_the_rate_per_s": {"ωB97M-V": 6.4, "PBE0-D3(BJ)": 5.0, "r²SCAN-D4": 6.3, "ωB97M(2)": 6.6, "CCSD(T)": 6.8}, "spread_across_methods_in_powers_of_ten": 1.8, "in_ωB97M-V": {"set_by": "the products' parting", "ΔH_kJ_per_mol": 135, "log10_of_the_prefactor_of_exp(−ΔH/RT)_per_s": 18.7}}, "400 °C": {"log10_of_the_rate_per_s": {"ωB97M-V": 8.3, "PBE0-D3(BJ)": 7.1, "r²SCAN-D4": 8.2, "ωB97M(2)": 8.5, "CCSD(T)": 8.6}, "spread_across_methods_in_powers_of_ten": 1.5, "in_ωB97M-V": {"set_by": "the products' parting", "ΔH_kJ_per_mol": 134, "log10_of_the_prefactor_of_exp(−ΔH/RT)_per_s": 18.7}}}, "species": [{"species": "[Al(SH)3]2", "name": "tris(sulfanyl)aluminium dimer", "formula": "H6Al2S6", "spin": "singlet", "starts_relaxed": {"by the learned potential": 76, "by DFT, until clearly higher": 5}, "in_PBE0-D3(BJ)": {"bonds_to_the_centre": [{"ligand": "SH", "count": 3, "distances_Å": {"Al–S": 2.186}, "bond_order": 0.97, "relaxed_force_constant_N_per_m": 214, "ligand's_intrinsic_charge_e": -0.29}, {"ligand": "SH", "count": 1, "binds": "bridging", "distances_Å": {"Al–S": [2.346, 2.372]}, "sum_of_those_bonds'_orders": 1.18, "ligand's_intrinsic_charge_e": -0.13}, {"ligand": "SH", "count": 1, "distances_Å": {"Al–S": 2.197}, "bond_order": 0.94, "relaxed_force_constant_N_per_m": 205, "ligand's_intrinsic_charge_e": -0.28}, {"ligand": "SH", "count": 1, "binds": "bridging", "distances_Å": {"Al–S": [2.355, 2.36]}, "sum_of_those_bonds'_orders": 1.19, "ligand's_intrinsic_charge_e": -0.12}], "angles_degrees": {"S–Al–S": [95, 106, 108, 110, 111, 123]}, "distance_between_the_centres_Å": 3.108, "bond_order_between_the_centres": 0.06, "centre's_charge_e": {"intrinsic": 0.7, "Bader": 2.31}, "dipole_moment_D": 2.06, "highest_filled_level_eV": -7.5, "orbital_gap_eV": 6.44, "zero_point_energy_kJ_per_mol": 156.8, "entropy_at_298_K_J_per_mol_K": 532, "strongest_harmonic_infrared_bands_[cm⁻¹,km/mol]": [[397, 71], [432, 191], [533, 123], [657, 47], [676, 69]], "atoms_Å": "Al 0.000 0.000 0.000; S 0.184 -1.492 -1.587; H 0.030 -0.568 -2.557; S 0.337 -0.450 2.120; H 1.585 -0.901 1.903; S 1.226 1.917 -0.669; H 1.192 2.480 0.554; Al -0.901 2.670 -1.312; S -1.260 2.051 -3.389; H -0.380 2.939 -3.885; S -1.106 4.694 -0.494; H -2.308 4.882 -1.065; S -2.114 1.043 -0.116; H -1.994 1.712 1.046"}}, {"species": "Al(SH)3", "name": "tris(sulfanyl)aluminium", "formula": "H3AlS3", "spin": "singlet", "starts_relaxed": {"by the learned potential": 32, "by DFT, until clearly higher": 4}, "in_PBE0-D3(BJ)": {"bonds_to_the_centre": [{"ligand": "SH", "count": 3, "distances_Å": {"Al–S": 2.176}, "bond_order": 1.03, "relaxed_force_constant_N_per_m": 225, "ligand's_intrinsic_charge_e": -0.26}], "angles_degrees": {"S–Al–S": [120]}, "centre's_charge_e": {"intrinsic": 0.78, "Bader": 2.27}, "dipole_moment_D": 0.02, "highest_filled_level_eV": -7.79, "orbital_gap_eV": 6.81, "zero_point_energy_kJ_per_mol": 74.9, "entropy_at_298_K_J_per_mol_K": 357, "strongest_harmonic_infrared_bands_[cm⁻¹,km/mol]": [[119, 15], [184, 10], [544, 174], [689, 79], [2701, 9]], "atoms_Å": "Al 0.000 0.000 0.000; S 1.034 1.821 0.593; H 2.101 1.147 1.054; S 0.930 -1.937 0.343; H -0.101 -2.604 -0.204; S -1.962 0.117 -0.933; H -1.977 1.460 -0.884"}}], "notes_on_the_results": {"remarks": ["The dimer is bridged by 2 SH."]}, "run_times": ["search over shapes, conformers and spins, with the learned potential OrbMol-v2, 2 runs (7 to 14 atoms): 37 to 321 s each on 4 vCPUs (AMD EPYC).", "PBE0-D3(BJ) relaxations and vibrations, in the DFT code (14 atoms): 468 s on 8 vCPUs (AMD EPYC).", "single points in four functionals, with PBE0's charges and bond orders, in the DFT code (14 atoms): 105 s on 8 vCPUs (AMD EPYC).", "PBE0-D3(BJ) relaxations and vibrations, in the DFT code (7 atoms): 196 s on 4 vCPUs (AMD EPYC).", "single points in four functionals, with PBE0's charges and bond orders, in the DFT code (7 atoms): 74 s on 4 vCPUs (AMD EPYC).", "CCSD(T) in a triple-zeta basis, and MP2 in a quadruple-zeta one, in the DFT code (14 atoms): 322 s on 16 vCPUs (AMD EPYC).", "CCSD(T) in a triple-zeta basis, and MP2 in a quadruple-zeta one, in the DFT code (7 atoms): 19 s on 8 vCPUs (AMD EPYC)."]}